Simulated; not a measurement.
{"formula": "Co3B7O13Cl", "space_group": "R3c", "property": "surface energy and band edges", "of": {"face": "(1 0 -1 4)", "terminations": ["O, with BO at 0.43 Å beneath it as cut", "O, with O at 0.09 Å and O at 0.55 Å beneath it as cut"]}, "method": {"name": "r²SCAN+U (U = 2.3 eV on Co) on a slab", "program": "dft"}, "notes": ["The cut breaks 7.7 B–O (1.45 to 1.55 Å) and 3.9 Co–O (2.03 to 2.06 Å) bonds per nm², for the two new faces together.", "The slab's two sides differ, so its energy and stress are their means, and any pair of numbers is in the order of the terminations.", "With a U, the d or f electrons at a face may have several states, and no other was sought.", "The slab is bare and stoichiometric. A learned potential (PET-OMat) chose its cut.", "The remaining notes are on the crystal's structure and ground state.", "In our tests on oxides, the gap in r²SCAN with a U missed measured ones by 0.5 eV on average, and was about as often too wide as too narrow.", "r²SCAN+U can choose the wrong magnetic order, or give one to a crystal that really has none."], "caution": "Some of these results are doubtful; see the notes after them.", "structure": {"cell": {"a": 8.546, "c": 21.026}, "sites": [["Co", "18b", 0.0384, 0.5177, 0], ["B", "6a", 0, 0, 0.1085], ["B", "18b", 0.0037, 0.5017, 0.2564], ["B", "18b", 0.1019, 0.2043, 0.4783], ["O", "6a", 0, 0, 0.4956], ["O", "18b", 0.0002, 0.1601, 0.6115], ["O", "18b", 0.0229, 0.2212, 0.9191], ["O", "18b", 0.0259, 0.4377, 0.6949], ["O", "18b", 0.0709, 0.3759, 0.1372], ["Cl", "6a", 0, 0, 0.2736]], "relaxed_in": "r²SCAN+U (U = 2.3 eV on Co)", "starting_structure": "a calculated one from the Materials Project", "slab": {"atoms": 240, "thickness_A": 21.4, "surface_cell": {"a": 8.55, "b": 12.1, "gamma": 90.0}}}, "values": {"mean_surface_energy_J_per_m2": null, "ionisation_energy_eV": null, "electron_affinity_eV": null}, "ground_state": {"method": "r²SCAN+U", "program": "dft", "energy_above_hull_meV_per_atom": 0, "magnetic_order": "antiferromagnetic"}, "notes_on_the_results": {"notes": ["As cut, the slab has an electric field inside, from a polar cut or from charge that passes between its sides, and it wasn't relaxed. Another termination of this face needn't have one. Such a field tilts a slab's levels, and makes its energy depend on its thickness. So its figures are unreliable, and none is given as a value."], "on_the_method": {"known_error": "None applies, since it gives no value."}}, "run_times": {"this_property": ["The learned potential PET-OMat, first guess at the structure, which DFT may not use (48 atoms): 14 s on 4 vCPUs (Intel Xeon).", "The learned potential PET-OMat, screening and relaxations of candidate slabs, 8 runs: from 10 s (at most 96 atoms) to 17 min (at most 200 atoms, 9 faces) on 16 vCPUs, summing to 38 min.", "r²SCAN+U single point, 21 runs (spin-polarised): from 60 s (48 atoms, 36 k-points) to 97 min (144 atoms, 49 k-points, cell with vacuum) on 16 vCPUs (Intel Xeon), summing to 8.1 h.", "r²SCAN+U single point, 5 runs (spin-polarised, cell with vacuum): from 53 min (240 atoms, 28 k-points) to 4.4 h (240 atoms, 35 k-points) on 32 vCPUs (Intel Xeon), summing to 9.2 h.", "r²SCAN+U relaxation in a fixed cell, 3 runs (spin-polarised): from 2.5 min (48 atoms, 36 k-points, 6 steps) to 41 min (240 atoms, 4 k-points, cell with vacuum, 14 steps) on 16 vCPUs (Intel Xeon), summing to 64 min.", "r²SCAN+U single point with band energies, 2 runs (spin-polarised): 39 s (48 atoms, 16 k-points, bands at 1 k-point) and 22 min (240 atoms, 6 k-points, bands at 17 k-points, cell with vacuum) on 16 vCPUs (Intel Xeon).", "HSE06 single point (48 atoms, 16 k-points, spin-polarised): 6.1 min on 16 vCPUs (Intel Xeon).", "HSE06 single point, with its SCF unconverged (144 atoms, 2 k-points, spin-polarised, cell with vacuum): 44 min on 32 vCPUs (Intel Xeon).", "HSE06 single point (144 atoms, 2 k-points, spin-polarised, cell with vacuum): 9.4 h on 32 vCPUs (Intel Xeon).", "Together these used 784 vCPU-hours.", "These runs were for 7 cuts of its faces together."]}}